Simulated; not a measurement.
{"formula": "MgCd2ZnTe4", "space_group": "I-4", "property": "point defect", "of": {"defect": "Li on Cd's site", "site": ["Cd", "2c", 0, 0.5, 0.25]}, "method": {"name": "r²SCAN+rVV10 supercell at one k-point, searched from several starting structures in PBEsol, corrected for its size, and set against HSE06's band edges", "program": "VASP 6.6.1, with our DFT code for the band edges and the permittivity, and pydefect 0.10.1 for the correction", "known_error": "Twenty-four acceptors' levels were 0.26 eV from measured ones on average, and mostly too deep; formation energies were 0.5 eV off for Schottky and Frenkel pairs, nearly all in halides, and a like calculation of neutral oxygen vacancies was 0.8 eV off."}, "notes": ["Only the nearest neighbours are listed, so longer bonds may be left out.", "The remaining notes are on the crystal's structure and ground state.", "The gap in r²SCAN+rVV10 is typically 20 to 30% too narrow, by our tests.", "With spin–orbit coupling a gap in r²SCAN+rVV10 is usually too narrow, so it needn't be nearer the real one than the gap without."], "caution": "Some of these results are doubtful; see the notes after them.", "values": {"host_band_gap_eV": 2.14, "stable_charges": [0, -1], "transition_levels": [{"charges": "0/-1", "above_valence_band_eV": 0.1, "below_conduction_band_eV": 2.04, "kind": "shallow acceptor"}], "formation_energy_with_fermi_level_at_valence_band_top_eV": {"+1": 1.35, "0": 1.09, "-1": 1.19}, "formation_energy_with_fermi_level_in_mid_gap_eV": 0.12, "growth_for_these_energies": {"favours_the_defect": "most", "chemical_potentials_from_elements_at_0_K_eV": {"Li": -1.72, "Cd": -0.94}, "in_equilibrium_with": ["the phases into which the crystal would decompose, in its place", "solid ZnTe from the Materials Project", "solid Li₂Te from the Materials Project", "solid MgTe₂ from the Materials Project"]}}, "structure": {"cell": {"a": 6.387, "c": 12.766}, "sites": [["Mg", "2a", 0, 0, 0], ["Cd", "2b", 0, 0, 0.5], ["Cd", "2c", 0, 0.5, 0.25], ["Zn", "2d", 0, 0.5, 0.75], ["Te", "8g", 0.2345, 0.2593, 0.8711]], "relaxed_in": "r²SCAN+rVV10", "starting_structure": "a calculated one from the Open Quantum Materials Database"}, "ground_state": {"method": "r²SCAN+rVV10", "program": "our DFT code", "energy_above_hull_meV_per_atom": 8, "magnetic_order": "none"}, "notes_on_the_results": {"notes": ["Charges from +1 to −1 were calculated, in a supercell of 48 atoms whose images lie 11.9 Å apart. There, at one mean-value k-point, away from Γ, VASP relaxed nine defect structures with PBEsol, and then, with r²SCAN+rVV10, the best at each charge that the defect held. A relaxation stops, often at its first step in the second functional, once it is predicted to gain under 4 meV more in the first or 8 meV in the second, and that gain is counted. One that runs out of steps may have up to 50 meV left. The size correction (after Kumagai and Oba) uses a static permittivity of 9.5 to 9.6 by axis. Of two sites it is on the one that is lowest at a charge of −1, by 0.02 eV in PBEsol. Its other charges were started only there, and on another site its levels may differ.", "Aligned by the mean electrostatic potential, HSE06's valence-band top lies 0.25 eV below r²SCAN+rVV10's, and its conduction-band bottom 0.16 eV above r²SCAN+rVV10's, whose gap is 1.74 eV with the supercell's settings. These values leave out spin–orbit coupling, which narrows the ground state's gap by 0.26 eV. Unless it is said below, a deep level stays put while those edges move, so its depth changes by that edge's shift.", "The level (0/−1) is shallow: no deeper state of its hole was found by a search that began in PBEsol, and a hydrogen-like model with a calculated band mass of 0.69 free-electron masses binds it by roughly 0.1 eV. No positive state was found to be stable in the gap (though the crossing (+1/−1) lies only 0.08 eV inside the valence band).", "At a charge of −1, it has 4 Te at 2.75 Å, where Cd had 4 Te at 2.83 Å.", "At a charge of +1 it or the atoms near it can rearrange, but the best such structure that was found misses being stable by 0.25 eV where it comes nearest: it has 4 Te at 2.64 to 2.83 Å, where Cd had 4 Te at 2.83 Å, and lies 0.6 Å off the site, and 2 Te atoms have moved 0.8 to 0.9 Å off their sites.", "These energies put the crystal 8 meV per atom above its competing phases of other formulas, which is within the functional's error, so it is taken as level with them, which narrows the chemical potentials' range or fixes them.", "With the Fermi level less than 0.95 eV below the conduction-band bottom its energy is below zero, so it would form until it had pushed the Fermi level back."]}, "run_times": {"this_property": ["Our DFT code, r²SCAN single point, 2 runs (8 atoms): 14 s (128 k-points) and 20 s (32 k-points) on 4 vCPUs.", "Our DFT code, r²SCAN single point with band energies (8 atoms, 32 k-points, bands at 49 k-points): 5 s on 16 vCPUs (AMD EPYC).", "Our DFT code, r²SCAN single point with band energies, 2 runs (8 atoms): 6 s (75 k-points, bands at 4 k-points) and 12 s (32 k-points, bands at 13 k-points) on 4 vCPUs.", "Our DFT code, HSE06 single point with band energies (8 atoms, 32 k-points, bands at 1 k-point): 43 s on 16 vCPUs (Intel Xeon).", "Our DFT code, r²SCAN DFPT Γ-point phonons, permittivity and Born charges with their ground state (8 atoms, 75 k-points, 7×7×7 k-mesh for the density and further k-points of its own for the field's response): 3.4 min on 4 vCPUs (Intel Xeon 6975P-C).", "pydefect, finite-size charge corrections, 8 runs: 2 s each on 4 vCPUs (Intel Xeon), summing to 16 s.", "Its runs, timed or not, include those on the perfect crystal, and any on an element, but not those behind its hull of competing phases."]}}